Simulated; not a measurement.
{"series": "The ions of HfClX, in the gas", "what_changes": "the ligand X", "about": "These values are gathered from the members' own records, and the series may have further members that aren't given here. A pair of members is compared in the methods that have both. The methods disagree on it if two put it in opposite orders, each by more than any stated margin, and it's otherwise too close to tell if one is within that margin. Signs are counted likewise. A percentage is null where the mean size is within the margin. Agreement between methods doesn't show that they're right.", "quantities": [{"quantity": "the vertical ionisation energy, in eV", "methods_and_checks": ["Single points in PySCF, in a triple-zeta basis with diffuse functions (quadruple zeta for CCSD(T)), on ωB97X-D3(BJ) structures, with a shared spin–orbit shift and, unless the value is vertical, zero-point energy. A member may never have been made. The check that follows covers only the members that are marked as within it. On 24 measured vertical ionisation energies of transition metals' compounds (d⁰ and d¹⁰ halides and oxides, metallocenes and two carbonyls), ωB97M-V is off by a mean of 0.22 eV (2.3%), which passes the limit of 5% that was set beforehand, as do its trends."], "members": [{"member": "HfCpCl (X = Cp)", "note": "The methods disagree on the spin of HfCpCl: the triplet is lower in r²SCAN-D4, by up to 0.03 eV. The relaxed HfCpCl is taken as the singlet in every method. In ωB97M-V, HfCpCl is a mixture of spins (⟨S²⟩ is 0.45, against 0.00 for a pure singlet), and no energy is corrected for that.", "ωB97M-V": 6.79, "PBE0-D3(BJ)": 6.72, "r²SCAN-D4": 6.83, "B2GP-PLYP-D3(BJ)": 6.64, "CCSD(T)": 6.73}, {"member": "HfHCl (X = H)", "note": "In ωB97M-V, HfHCl is a mixture of spins (⟨S²⟩ is 0.26, against 0.00 for a pure singlet), and no energy is corrected for that.", "ωB97M-V": 7.68, "PBE0-D3(BJ)": 7.6, "r²SCAN-D4": 7.63, "B2GP-PLYP-D3(BJ)": 7.55, "CCSD(T)": 7.66}, {"member": "HfMeCl (X = Me)", "note": "In the reference determinant of CCSD(T), HfMeCl is a mixture of spins (⟨S²⟩ is 0.49, against 0.00 for a pure singlet), which makes CCSD(T) less sure.", "ωB97M-V": 7.33, "PBE0-D3(BJ)": 7.18, "r²SCAN-D4": 7.18, "B2GP-PLYP-D3(BJ)": 7.21, "CCSD(T)": 7.34}, {"member": "HfEtCl (X = Et)", "ωB97M-V": 7.24, "PBE0-D3(BJ)": 6.97, "r²SCAN-D4": 7.04, "B2GP-PLYP-D3(BJ)": 7.11, "CCSD(T)": 7.3}, {"member": "HfFCl (X = F)", "note": "In the reference determinant of CCSD(T), HfFCl is a mixture of spins (⟨S²⟩ is 0.48, against 0.00 for a pure singlet), which makes CCSD(T) less sure.", "ωB97M-V": 8.08, "PBE0-D3(BJ)": 7.93, "r²SCAN-D4": 7.92, "B2GP-PLYP-D3(BJ)": 7.95, "CCSD(T)": 8.03}, {"member": "HfCl2 (X = Cl)", "note": "In the reference determinant of CCSD(T), HfCl2 is a mixture of spins (⟨S²⟩ is 0.51, against 0.00 for a pure singlet), which makes CCSD(T) and B2GP-PLYP-D3(BJ) less sure.", "ωB97M-V": 8.28, "PBE0-D3(BJ)": 8.09, "r²SCAN-D4": 8.15, "B2GP-PLYP-D3(BJ)": 8.03, "CCSD(T)": 8.15}, {"member": "HfClBr (X = Br)", "note": "In ωB97M-V, HfClBr is a mixture of spins (⟨S²⟩ is 0.17, against 0.00 for a pure singlet), and no energy is corrected for that.", "ωB97M-V": 8.24, "PBE0-D3(BJ)": 8.04, "r²SCAN-D4": 8.12, "B2GP-PLYP-D3(BJ)": 7.97, "CCSD(T)": 8.08}, {"member": "HfCl(NH2) (X = NH2, amido)", "ωB97M-V": 7.39, "PBE0-D3(BJ)": 7.2, "r²SCAN-D4": 7.24, "B2GP-PLYP-D3(BJ)": 7.24, "CCSD(T)": 7.42}, {"member": "HfCl(NMe2) (X = NMe2, dimethylamido)", "ωB97M-V": 6.94, "PBE0-D3(BJ)": 6.66, "r²SCAN-D4": 6.73, "B2GP-PLYP-D3(BJ)": 6.76, "CCSD(T)": 6.97}, {"member": "HfCl(OH) (X = OH, hydroxo)", "ωB97M-V": 7.71, "PBE0-D3(BJ)": 7.45, "r²SCAN-D4": 7.54, "B2GP-PLYP-D3(BJ)": 7.54, "CCSD(T)": 7.69}, {"member": "HfCl(OMe) (X = OMe, methoxo)", "ωB97M-V": 7.53, "PBE0-D3(BJ)": 7.25, "r²SCAN-D4": 7.33, "B2GP-PLYP-D3(BJ)": 7.34, "CCSD(T)": 7.5}, {"member": "HfCl(OEt) (X = OEt, ethoxo)", "ωB97M-V": 7.41, "PBE0-D3(BJ)": 7.13, "r²SCAN-D4": 7.2, "B2GP-PLYP-D3(BJ)": 7.22, "CCSD(T)": 7.39}], "agreement": {"margin": 0.05, "all methods": {"on_each_member's_sign": {"agree": 12, "disagree": 0}, "on_each_pair's_order": {"agree": 57, "disagree": 1, "too_close_to_tell": 8}}, "PBE0-D3(BJ) against ωB97M-V": {"on_each_member's_sign": {"agree": 12, "disagree": 0}, "on_each_pair's_order": {"agree": 59, "disagree": 1, "too_close_to_tell": 6}, "mean_difference": -0.2, "mean_absolute_difference_as_percent_of_the_mean_size": 2.6, "mean_absolute_difference_in_changes_between_members_as_percent_of_their_mean_size": 15.8}, "r²SCAN-D4 against ωB97M-V": {"on_each_member's_sign": {"agree": 12, "disagree": 0}, "on_each_pair's_order": {"agree": 61, "disagree": 1, "too_close_to_tell": 4}, "mean_difference": -0.142, "mean_absolute_difference_as_percent_of_the_mean_size": 2.0, "mean_absolute_difference_in_changes_between_members_as_percent_of_their_mean_size": 14.0}, "B2GP-PLYP-D3(BJ) against ωB97M-V": {"on_each_member's_sign": {"agree": 12, "disagree": 0}, "on_each_pair's_order": {"agree": 60, "disagree": 0, "too_close_to_tell": 6}, "mean_difference": -0.172, "mean_absolute_difference_as_percent_of_the_mean_size": 2.3, "mean_absolute_difference_in_changes_between_members_as_percent_of_their_mean_size": 9.7}, "CCSD(T) against ωB97M-V": {"on_each_member's_sign": {"agree": 12, "disagree": 0}, "on_each_pair's_order": {"agree": 60, "disagree": 0, "too_close_to_tell": 6}, "mean_difference": -0.03, "mean_absolute_difference_as_percent_of_the_mean_size": 0.7, "mean_absolute_difference_in_changes_between_members_as_percent_of_their_mean_size": 13.1}}}, {"quantity": "the adiabatic ionisation energy, in eV", "methods_and_checks": ["Single points in PySCF, in a triple-zeta basis with diffuse functions (quadruple zeta for CCSD(T)), on ωB97X-D3(BJ) structures, with a shared spin–orbit shift and, unless the value is vertical, zero-point energy. A member may never have been made. Each ion has the lowest form that any start reached. Other isomers weren't searched for, and may lie lower. The check that follows covers only the members that are marked as within it. On 23 measured adiabatic ionisation energies of transition metals' compounds (small oxides, carbonyls, Cp compounds and three monofluorides), ωB97M-V is off by a mean of 0.22 eV (2.9%), which passes the limit of 5% that was set beforehand, as do its trends."], "members": [{"member": "HfCpCl (X = Cp)", "note": "The methods disagree on the spin of HfCpCl: the triplet is lower in r²SCAN-D4, by up to 0.03 eV. The relaxed HfCpCl is taken as the singlet in every method. In ωB97M-V, HfCpCl is a mixture of spins (⟨S²⟩ is 0.45, against 0.00 for a pure singlet), and no energy is corrected for that.", "ωB97M-V": 6.56, "PBE0-D3(BJ)": 6.43, "r²SCAN-D4": 6.44, "B2GP-PLYP-D3(BJ)": 6.46, "CCSD(T)": 6.56}, {"member": "HfHCl (X = H)", "note": "In ωB97M-V, HfHCl is a mixture of spins (⟨S²⟩ is 0.26, against 0.00 for a pure singlet), and no energy is corrected for that.", "ωB97M-V": 7.27, "PBE0-D3(BJ)": 7.13, "r²SCAN-D4": 7.12, "B2GP-PLYP-D3(BJ)": 7.13, "CCSD(T)": 7.27}, {"member": "HfMeCl (X = Me)", "note": "In the reference determinant of CCSD(T), HfMeCl is a mixture of spins (⟨S²⟩ is 0.49, against 0.00 for a pure singlet), which makes CCSD(T) less sure.", "ωB97M-V": 6.99, "PBE0-D3(BJ)": 6.79, "r²SCAN-D4": 6.74, "B2GP-PLYP-D3(BJ)": 6.86, "CCSD(T)": 7.03}, {"member": "HfEtCl (X = Et)", "note": "HfEtCl⁺ has 1 new Hf–C contact at a bonding distance (2.44 Å). So this value isn't comparable with an intact ion's. ", "ωB97M-V": 6.66, "PBE0-D3(BJ)": 6.39, "r²SCAN-D4": 6.37, "B2GP-PLYP-D3(BJ)": 6.58, "CCSD(T)": 6.76}, {"member": "HfFCl (X = F)", "note": "In the reference determinant of CCSD(T), HfFCl is a mixture of spins (⟨S²⟩ is 0.48, against 0.00 for a pure singlet), which makes CCSD(T) less sure.", "ωB97M-V": 7.66, "PBE0-D3(BJ)": 7.45, "r²SCAN-D4": 7.38, "B2GP-PLYP-D3(BJ)": 7.54, "CCSD(T)": 7.65}, {"member": "HfCl2 (X = Cl)", "note": "In the reference determinant of CCSD(T), HfCl2 is a mixture of spins (⟨S²⟩ is 0.51, against 0.00 for a pure singlet), which makes CCSD(T) and B2GP-PLYP-D3(BJ) less sure.", "ωB97M-V": 7.66, "PBE0-D3(BJ)": 7.4, "r²SCAN-D4": 7.34, "B2GP-PLYP-D3(BJ)": 7.46, "CCSD(T)": 7.61}, {"member": "HfClBr (X = Br)", "note": "In ωB97M-V, HfClBr is a mixture of spins (⟨S²⟩ is 0.17, against 0.00 for a pure singlet), and no energy is corrected for that.", "ωB97M-V": 7.62, "PBE0-D3(BJ)": 7.34, "r²SCAN-D4": 7.29, "B2GP-PLYP-D3(BJ)": 7.39, "CCSD(T)": 7.56}, {"member": "HfCl(NH2) (X = NH2, amido)", "ωB97M-V": 6.99, "PBE0-D3(BJ)": 6.75, "r²SCAN-D4": 6.69, "B2GP-PLYP-D3(BJ)": 6.87, "CCSD(T)": 7.08}, {"member": "HfCl(NMe2) (X = NMe2, dimethylamido)", "ωB97M-V": 6.64, "PBE0-D3(BJ)": 6.35, "r²SCAN-D4": 6.34, "B2GP-PLYP-D3(BJ)": 6.48, "CCSD(T)": 6.71}, {"member": "HfCl(OH) (X = OH, hydroxo)", "ωB97M-V": 7.18, "PBE0-D3(BJ)": 6.84, "r²SCAN-D4": 6.84, "B2GP-PLYP-D3(BJ)": 7.05, "CCSD(T)": 7.23}, {"member": "HfCl(OMe) (X = OMe, methoxo)", "ωB97M-V": 6.97, "PBE0-D3(BJ)": 6.63, "r²SCAN-D4": 6.6, "B2GP-PLYP-D3(BJ)": 6.82, "CCSD(T)": 7.01}, {"member": "HfCl(OEt) (X = OEt, ethoxo)", "ωB97M-V": 6.89, "PBE0-D3(BJ)": 6.54, "r²SCAN-D4": 6.51, "B2GP-PLYP-D3(BJ)": 6.73, "CCSD(T)": 6.93}], "agreement": {"margin": 0.05, "all methods": {"on_each_member's_sign": {"agree": 12, "disagree": 0}, "on_each_pair's_order": {"agree": 55, "disagree": 2, "too_close_to_tell": 9}}, "PBE0-D3(BJ) against ωB97M-V": {"on_each_member's_sign": {"agree": 12, "disagree": 0}, "on_each_pair's_order": {"agree": 56, "disagree": 1, "too_close_to_tell": 9}, "mean_difference": -0.254, "mean_absolute_difference_as_percent_of_the_mean_size": 3.6, "mean_absolute_difference_in_changes_between_members_as_percent_of_their_mean_size": 18.8}, "r²SCAN-D4 against ωB97M-V": {"on_each_member's_sign": {"agree": 12, "disagree": 0}, "on_each_pair's_order": {"agree": 57, "disagree": 2, "too_close_to_tell": 7}, "mean_difference": -0.286, "mean_absolute_difference_as_percent_of_the_mean_size": 4.0, "mean_absolute_difference_in_changes_between_members_as_percent_of_their_mean_size": 19.0}, "B2GP-PLYP-D3(BJ) against ωB97M-V": {"on_each_member's_sign": {"agree": 12, "disagree": 0}, "on_each_pair's_order": {"agree": 58, "disagree": 0, "too_close_to_tell": 8}, "mean_difference": -0.143, "mean_absolute_difference_as_percent_of_the_mean_size": 2.0, "mean_absolute_difference_in_changes_between_members_as_percent_of_their_mean_size": 10.2}, "CCSD(T) against ωB97M-V": {"on_each_member's_sign": {"agree": 12, "disagree": 0}, "on_each_pair's_order": {"agree": 58, "disagree": 0, "too_close_to_tell": 8}, "mean_difference": 0.0258, "mean_absolute_difference_as_percent_of_the_mean_size": 0.6, "mean_absolute_difference_in_changes_between_members_as_percent_of_their_mean_size": 12.9}}}, {"quantity": "the adiabatic electron affinity, in eV", "methods_and_checks": ["Single points in PySCF, in a triple-zeta basis with diffuse functions (quadruple zeta for CCSD(T)), on ωB97X-D3(BJ) structures, with a shared spin–orbit shift and, unless the value is vertical, zero-point energy. A member may never have been made. Each ion has the lowest form that any start reached. Other isomers weren't searched for, and may lie lower. The check that follows covers only the members that are marked as within it. On 36 measured adiabatic electron affinities of transition metals' compounds (mostly oxides and carbonyls, with only two halides), ωB97M-V is off by a mean of 0.20 eV (9.8%), which passes the limit of 12% that was set beforehand, as do its trends."], "members": [{"member": "HfCpCl (X = Cp)", "note": "The methods disagree on the spin of HfCpCl: the triplet is lower in r²SCAN-D4, by up to 0.03 eV. The relaxed HfCpCl is taken as the singlet in every method. In ωB97M-V, HfCpCl is a mixture of spins (⟨S²⟩ is 0.45, against 0.00 for a pure singlet), and no energy is corrected for that.", "ωB97M-V": 0.61, "PBE0-D3(BJ)": 0.62, "r²SCAN-D4": 0.69, "B2GP-PLYP-D3(BJ)": 0.72, "CCSD(T)": 0.8}, {"member": "HfHCl (X = H)", "note": "In ωB97M-V, HfHCl is a mixture of spins (⟨S²⟩ is 0.26, against 0.00 for a pure singlet), and no energy is corrected for that.", "ωB97M-V": 0.94, "PBE0-D3(BJ)": 0.92, "r²SCAN-D4": 0.9, "B2GP-PLYP-D3(BJ)": 1.01, "CCSD(T)": 1.03}, {"member": "HfMeCl (X = Me)", "note": "In the reference determinant of CCSD(T), HfMeCl is a mixture of spins (⟨S²⟩ is 0.49, against 0.00 for a pure singlet), which makes CCSD(T) less sure.", "ωB97M-V": 0.8, "PBE0-D3(BJ)": 0.8, "r²SCAN-D4": 0.8, "B2GP-PLYP-D3(BJ)": 0.84, "CCSD(T)": 0.89}, {"member": "HfEtCl (X = Et)", "ωB97M-V": 0.72, "PBE0-D3(BJ)": 0.85, "r²SCAN-D4": 0.79, "B2GP-PLYP-D3(BJ)": 0.76, "CCSD(T)": 0.75}, {"member": "HfFCl (X = F)", "note": "In the reference determinant of CCSD(T), HfFCl is a mixture of spins (⟨S²⟩ is 0.48, against 0.00 for a pure singlet), which makes CCSD(T) less sure.", "ωB97M-V": 1.11, "PBE0-D3(BJ)": 1.13, "r²SCAN-D4": 1.09, "B2GP-PLYP-D3(BJ)": 1.15, "CCSD(T)": 1.17}, {"member": "HfCl2 (X = Cl)", "note": "In the reference determinant of CCSD(T), HfCl2 is a mixture of spins (⟨S²⟩ is 0.51, against 0.00 for a pure singlet), which makes CCSD(T) and B2GP-PLYP-D3(BJ) less sure.", "ωB97M-V": 1.25, "PBE0-D3(BJ)": 1.28, "r²SCAN-D4": 1.24, "B2GP-PLYP-D3(BJ)": 1.35, "CCSD(T)": 1.35}, {"member": "HfClBr (X = Br)", "note": "In ωB97M-V, HfClBr is a mixture of spins (⟨S²⟩ is 0.17, against 0.00 for a pure singlet), and no energy is corrected for that.", "ωB97M-V": 1.3, "PBE0-D3(BJ)": 1.32, "r²SCAN-D4": 1.27, "B2GP-PLYP-D3(BJ)": 1.39, "CCSD(T)": 1.4}, {"member": "HfCl(NH2) (X = NH2, amido)", "ωB97M-V": 0.65, "PBE0-D3(BJ)": 0.7, "r²SCAN-D4": 0.7, "B2GP-PLYP-D3(BJ)": 0.69, "CCSD(T)": 0.67}, {"member": "HfCl(NMe2) (X = NMe2, dimethylamido)", "ωB97M-V": 0.55, "PBE0-D3(BJ)": 0.66, "r²SCAN-D4": 0.6, "B2GP-PLYP-D3(BJ)": 0.56, "CCSD(T)": 0.54}, {"member": "HfCl(OH) (X = OH, hydroxo)", "ωB97M-V": 0.69, "PBE0-D3(BJ)": 0.84, "r²SCAN-D4": 0.77, "B2GP-PLYP-D3(BJ)": 0.74, "CCSD(T)": 0.72}, {"member": "HfCl(OMe) (X = OMe, methoxo)", "ωB97M-V": 0.66, "PBE0-D3(BJ)": 0.82, "r²SCAN-D4": 0.78, "B2GP-PLYP-D3(BJ)": 0.69, "CCSD(T)": 0.68}, {"member": "HfCl(OEt) (X = OEt, ethoxo)", "ωB97M-V": 0.66, "PBE0-D3(BJ)": 0.8, "r²SCAN-D4": 0.77, "B2GP-PLYP-D3(BJ)": 0.68, "CCSD(T)": 0.68}], "agreement": {"margin": 0.05, "all methods": {"on_each_member's_sign": {"agree": 12, "disagree": 0}, "on_each_pair's_order": {"agree": 45, "disagree": 4, "too_close_to_tell": 17}}, "PBE0-D3(BJ) against ωB97M-V": {"on_each_member's_sign": {"agree": 12, "disagree": 0}, "on_each_pair's_order": {"agree": 47, "disagree": 0, "too_close_to_tell": 19}, "mean_difference": 0.0667, "mean_absolute_difference_as_percent_of_the_mean_size": 8.5, "mean_absolute_difference_in_changes_between_members_as_percent_of_their_mean_size": 26.6}, "r²SCAN-D4 against ωB97M-V": {"on_each_member's_sign": {"agree": 12, "disagree": 0}, "on_each_pair's_order": {"agree": 49, "disagree": 0, "too_close_to_tell": 17}, "mean_difference": 0.0383, "mean_absolute_difference_as_percent_of_the_mean_size": 6.6, "mean_absolute_difference_in_changes_between_members_as_percent_of_their_mean_size": 23.0}, "B2GP-PLYP-D3(BJ) against ωB97M-V": {"on_each_member's_sign": {"agree": 12, "disagree": 0}, "on_each_pair's_order": {"agree": 53, "disagree": 0, "too_close_to_tell": 13}, "mean_difference": 0.0533, "mean_absolute_difference_as_percent_of_the_mean_size": 6.4, "mean_absolute_difference_in_changes_between_members_as_percent_of_their_mean_size": 12.7}, "CCSD(T) against ωB97M-V": {"on_each_member's_sign": {"agree": 12, "disagree": 0}, "on_each_pair's_order": {"agree": 53, "disagree": 1, "too_close_to_tell": 12}, "mean_difference": 0.0617, "mean_absolute_difference_as_percent_of_the_mean_size": 7.6, "mean_absolute_difference_in_changes_between_members_as_percent_of_their_mean_size": 21.2}}}, {"quantity": "the peak of the total cross section for ionisation by electrons, in Å²", "methods_and_checks": ["The binary-encounter-Bethe (BEB) model, on PySCF's Hartree–Fock orbitals with its threshold moved to DFT's ionisation energy, or on G₀W₀'s levels from ωB97X-D3(BJ). Both have core potentials beyond Ne. On 1 measured peak cross section of a transition metal's compound, BEB on Hartree–Fock's levels is off by 0.30 Å² (2.0%), but that is too few to judge."], "members": [{"member": "HfCpCl (X = Cp)", "note": "The methods disagree on the spin of HfCpCl: the triplet is lower in r²SCAN-D4, by up to 0.03 eV. The relaxed HfCpCl is taken as the singlet in every method. In ωB97M-V, HfCpCl is a mixture of spins (⟨S²⟩ is 0.45, against 0.00 for a pure singlet), and no energy is corrected for that.", "BEB on Hartree–Fock's levels": 18.9, "BEB on G₀W₀'s levels": 21.1}, {"member": "HfHCl (X = H)", "note": "In ωB97M-V, HfHCl is a mixture of spins (⟨S²⟩ is 0.26, against 0.00 for a pure singlet), and no energy is corrected for that.", "BEB on Hartree–Fock's levels": 8.95, "BEB on G₀W₀'s levels": 9.8}, {"member": "HfMeCl (X = Me)", "note": "In the reference determinant of CCSD(T), HfMeCl is a mixture of spins (⟨S²⟩ is 0.49, against 0.00 for a pure singlet), which makes CCSD(T) less sure.", "BEB on Hartree–Fock's levels": 11.5, "BEB on G₀W₀'s levels": 12.7}, {"member": "HfEtCl (X = Et)", "BEB on Hartree–Fock's levels": 14.0, "BEB on G₀W₀'s levels": 15.6}, {"member": "HfFCl (X = F)", "note": "In the reference determinant of CCSD(T), HfFCl is a mixture of spins (⟨S²⟩ is 0.48, against 0.00 for a pure singlet), which makes CCSD(T) less sure.", "BEB on Hartree–Fock's levels": 8.5, "BEB on G₀W₀'s levels": 9.55}, {"member": "HfCl2 (X = Cl)", "note": "In the reference determinant of CCSD(T), HfCl2 is a mixture of spins (⟨S²⟩ is 0.51, against 0.00 for a pure singlet), which makes CCSD(T) and B2GP-PLYP-D3(BJ) less sure.", "BEB on Hartree–Fock's levels": 11.0, "BEB on G₀W₀'s levels": 12.1}, {"member": "HfClBr (X = Br)", "note": "In ωB97M-V, HfClBr is a mixture of spins (⟨S²⟩ is 0.17, against 0.00 for a pure singlet), and no energy is corrected for that.", "BEB on Hartree–Fock's levels": 11.9, "BEB on G₀W₀'s levels": 13.0}, {"member": "HfCl(NH2) (X = NH2, amido)", "BEB on Hartree–Fock's levels": 10.8, "BEB on G₀W₀'s levels": 12.1}, {"member": "HfCl(NMe2) (X = NMe2, dimethylamido)", "BEB on Hartree–Fock's levels": 15.8, "BEB on G₀W₀'s levels": 17.8}, {"member": "HfCl(OH) (X = OH, hydroxo)", "BEB on Hartree–Fock's levels": 9.76, "BEB on G₀W₀'s levels": 11.0}, {"member": "HfCl(OMe) (X = OMe, methoxo)", "BEB on Hartree–Fock's levels": 12.2, "BEB on G₀W₀'s levels": 13.7}, {"member": "HfCl(OEt) (X = OEt, ethoxo)", "BEB on Hartree–Fock's levels": 14.5, "BEB on G₀W₀'s levels": 16.4}], "agreement": {"BEB on G₀W₀'s levels against BEB on Hartree–Fock's levels": {"on_each_member's_sign": {"agree": 12, "disagree": 0}, "on_each_pair's_order": {"agree": 65, "disagree": 0, "too_close_to_tell": 1}, "mean_difference": 1.42, "mean_absolute_difference_as_percent_of_the_mean_size": 11.5, "mean_absolute_difference_in_changes_between_members_as_percent_of_their_mean_size": 14.2}}}, {"quantity": "the mean static electronic polarisability, in Å³", "methods_and_checks": ["ωB97M-V without its VV10 term, in PySCF, with all electrons in x2c-TZVPPall and diffuse functions. The polarisability is the electronic part alone, from the dipole in small static fields. The check that follows covers only the members that are marked as within it. On 16 measured polarisabilities (of hydrides, halides, three metallocenes and OsO4), ωB97M-V is off by a mean of 0.31 Å³ (3.6%), which passes the limit of 6% that was set beforehand, as do its trends."], "members": [{"member": "HfCpCl (X = Cp)", "note": "The methods disagree on the spin of HfCpCl: the triplet is lower in r²SCAN-D4, by up to 0.03 eV. The relaxed HfCpCl is taken as the singlet in every method. In ωB97M-V, HfCpCl is a mixture of spins (⟨S²⟩ is 0.45, against 0.00 for a pure singlet), and no energy is corrected for that.", "ωB97M-V": 17.6}, {"member": "HfHCl (X = H)", "note": "In ωB97M-V, HfHCl is a mixture of spins (⟨S²⟩ is 0.26, against 0.00 for a pure singlet), and no energy is corrected for that.", "ωB97M-V": 11.9}, {"member": "HfMeCl (X = Me)", "note": "In the reference determinant of CCSD(T), HfMeCl is a mixture of spins (⟨S²⟩ is 0.49, against 0.00 for a pure singlet), which makes CCSD(T) less sure.", "ωB97M-V": 14.2}, {"member": "HfEtCl (X = Et)", "ωB97M-V": 16.1}, {"member": "HfFCl (X = F)", "note": "In the reference determinant of CCSD(T), HfFCl is a mixture of spins (⟨S²⟩ is 0.48, against 0.00 for a pure singlet), which makes CCSD(T) less sure.", "ωB97M-V": 11.3}, {"member": "HfCl2 (X = Cl)", "note": "In the reference determinant of CCSD(T), HfCl2 is a mixture of spins (⟨S²⟩ is 0.51, against 0.00 for a pure singlet), which makes CCSD(T) and B2GP-PLYP-D3(BJ) less sure.", "ωB97M-V": 12.6}, {"member": "HfClBr (X = Br)", "note": "In ωB97M-V, HfClBr is a mixture of spins (⟨S²⟩ is 0.17, against 0.00 for a pure singlet), and no energy is corrected for that.", "ωB97M-V": 13.5}, {"member": "HfCl(NH2) (X = NH2, amido)", "ωB97M-V": 13.5}, {"member": "HfCl(NMe2) (X = NMe2, dimethylamido)", "ωB97M-V": 17.5}, {"member": "HfCl(OH) (X = OH, hydroxo)", "ωB97M-V": 12.1}, {"member": "HfCl(OMe) (X = OMe, methoxo)", "ωB97M-V": 14.4}, {"member": "HfCl(OEt) (X = OEt, ethoxo)", "ωB97M-V": 16.2}]}]}